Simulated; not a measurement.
{"formula": "BaSr2CrF8", "space_group": "P-1", "property": "magnetic ground state among collinear orders", "method": {"name": "r²SCAN+U (U = 1 eV on Cr)", "program": "dft", "known_error": "On oxides and halides with a U in our tests, it told rightly whether a magnet has a net moment or is an antiferromagnet in 158 of 184, missed measured ordered moments by 0.3 μB on average, and gave an order to 10 of 11 that really have none. Its competing phases and elements may have used any of our builds. Put on one zero, their energies agreed within 0.13 meV per atom in nine of ten, but about one magnetic run in fifty ended in another state."}, "notes": ["The moments are spins alone, and a site's is that within a sphere whose radius is about 0.4 of its atom's shortest bond.", "In our tests on five chlorides and bromides, the gap in r²SCAN with a U was up to 1.5 eV too narrow. We have tested no fluoride, whose gap may be several eV too narrow."], "caution": "Some of these results are doubtful; see the notes after them.", "structure": {"cell": {"a": 4.206, "b": 5.791, "c": 8.183, "alpha": 84.85, "beta": 88.72, "gamma": 84.75}, "sites": [["Ba", "1a", 0, 0, 0], ["Sr", "2i", 0.4934, 0.4789, 0.2617], ["Cr", "1b", 0, 0, 0.5], ["F", "2i", 0.0323, 0.3171, 0.7547], ["F", "2i", 0.0517, 0.1885, 0.2885], ["F", "2i", 0.3889, 0.7734, 0.478], ["F", "2i", 0.4842, 0.2676, 0.0128]], "relaxed_in": "r²SCAN+U (U = 1 eV on Cr)", "starting_structure": "a calculated one from the Alexandria database"}, "values": {"magnetic_order": "ferromagnetic", "kind_of_order_is_decided_in_this_method": false, "net_moment_μB_per_formula_unit": 4.0, "magnetisation_T": 0.24, "site_moments_μB": {"Cr": 3.09}, "list_of_orders": [{"order": "parallel spins", "energy_meV_per_magnetic_atom": 0}, {"order": "spins opposed in none of the Cr–Cr pairs at 4.21 Å, none at 5.79 Å and all at 8.18 Å", "energy_meV_per_magnetic_atom": 0.0}, {"order": "spins opposed in none of the Cr–Cr pairs at 4.21 Å, all at 5.79 Å and none at 8.18 Å", "energy_meV_per_magnetic_atom": 0.0}, {"order": "spins opposed in none of the Cr–Cr pairs at 4.21 Å, all at 5.79 Å and all at 8.18 Å", "energy_meV_per_magnetic_atom": 0.0}, {"order": "spins opposed in all of the Cr–Cr pairs at 4.21 Å, none at 5.79 Å and all at 8.18 Å", "energy_meV_per_magnetic_atom": 1.7}]}, "ground_state": {"method": "r²SCAN+U", "program": "dft", "energy_above_hull_meV_per_atom": 80}, "notes_on_the_results": {"notes": ["By their coarse meshes of k-points, the list's energies can be several meV off.", "The lowest calculated mixture of competing phases rests on the fitted energy of Cr, with which that metal's compounds are usually off by 0.1 eV for each of its atoms, and seldom by over 0.3. Alloys and other metal-rich compounds of Cr are left out in r²SCAN+U, and one of them might lower the mixture.", "The magnetic order is undecided, since the lowest states are too close to rank with confidence. One of them has opposed spins and no net moment, and the values are for another.", "This is the lowest state found from nine collinear starts. The list's distances and energies, per Cr, are from rougher runs with fewer k-points, on the structure relaxed from parallel spins. With the full k-points, and relaxed only where that promised a gain, the best other state lies within 0.1 meV per Cr of it. In the rougher runs, an opposed order at +1.7 meV per Cr has a gap in r²SCAN+U that is 0.08 eV wider than parallel spins'. The list leaves out further states, from +1.7 up.", "The electrons with a U may settle in several states, and this is the lowest that a search found in this cell."]}}